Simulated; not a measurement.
{"formula": "YTiO3", "space_group": "Pnma", "property": "a first look at the mean thermal expansion and, from orthorhombic up, each axis's", "method": {"name": "quasi-harmonic phonons in a learned potential, starting from the crystal as relaxed in r²SCAN+U (U = 1.4 eV on Ti)", "program": "the learned potential PET-OMat", "settings": {"potential": "PET-OMat"}, "run_in": "PET-OMat", "by_quantity": ["bulk modulus: PET-OMat, Reuss's bound at 300 K, on a structure that the potential relaxed and DFT didn't", "Grüneisen parameter: PET-OMat, quasi-harmonic to first order, on a structure that the potential relaxed and DFT didn't, at 300 K", "heat capacity: PET-OMat, quasi-harmonic to first order, at constant pressure, on a structure that the potential relaxed and DFT didn't, at 300 K", "linear thermal expansion: PET-OMat, quasi-harmonic to first order, on a structure that the potential relaxed and DFT didn't, at 300 K; a mean over directions", "mean linear thermal expansion: PET-OMat, quasi-harmonic to first order, on a structure that the potential relaxed and DFT didn't; a mean over directions"], "in_general": "The potential, not DFT, relaxes the crystal, whose phonons are calculated with it pulled and pushed. Grüneisen's relation gives the expansion, at the volume of 0 K. A potential's phonons can change erratically with strain. Which axis expands most is often wrong. The potential gives the forces and stresses. Our own scripts relax the crystal and take its compliance and force constants by finite differences, phonopy interpolates those, and the scripts sum over the modes.", "caveats": ["The phonons are on a dense mesh, with the crystal pulled and pushed a little. The axes are those of its cell in Pnma, with a = 5.67, b = 7.71 and c = 5.37 Å. The values along them are very unsure: the length of our pulls alone can part two equivalent directions by 10 × 10⁻⁶/K, as it did when hcp Zr was treated as orthorhombic. It leaves out electrons, spins, defects, melting and other changes of phase, and any anharmonicity beyond the modes' shift with strain.", "This first-order formula was chosen here over the full quasi-harmonic one because it matched measured expansions better, and this crystal may have been among those compared."]}, "values": {"mean_linear_thermal_expansion_at_300_K_by_a_learned_potential_in_10⁻⁶/K": 3.5, "mean_linear_thermal_expansion_from_300_to_1000_K_by_a_learned_potential_in_10⁻⁶/K": 4.6, "mean_Grüneisen_parameter_at_300_K_by_a_learned_potential": 0.63, "thermal_pressure_coefficient_at_300_K_by_a_learned_potential_in_MPa/K": 1.84, "Reuss_bulk_modulus_at_300_K_by_a_learned_potential_in_GPa": "172.5 (and 174.8 at 0 K without vibrations)", "heat_capacity_at_constant_pressure_at_300_K_by_a_learned_potential_in_J/(K·mol_of_atoms)": 20.6, "thermal_expansion_along_a_at_300_K_by_a_learned_potential_in_10⁻⁶/K": 5.5, "thermal_expansion_along_b_at_300_K_by_a_learned_potential_in_10⁻⁶/K": 2.5, "thermal_expansion_along_c_at_300_K_by_a_learned_potential_in_10⁻⁶/K": 2.6}, "structure": {"cell": {"a": 5.725, "b": 7.613, "c": 5.332}, "sites": [["Y", "4c", 0.0749, 0.25, 0.4768], ["Ti", "4a", 0, 0, 0], ["O", "4c", 0.4553, 0.25, 0.625], ["O", "8d", 0.1894, 0.5585, 0.6903]], "relaxed_in": "r²SCAN+U (U = 1.4 eV on Ti)", "starting_structure": "a measured one from the Crystallography Open Database"}, "notes_on_the_results": {"notes": ["Thermal expansion, quasi-harmonic to first order, in the learned potential PET-OMat, which learned PBE. The potential itself relaxed the crystal, to 11.72 Å³ per atom, and every value here is for that structure, which DFT didn't relax. The phonons are on a dense mesh, with the crystal pulled and pushed a little. The axes are those of its cell in Pnma, with a = 5.67, b = 7.71 and c = 5.37 Å. The values along them are very unsure: the length of our pulls alone can part two equivalent directions by 10 × 10⁻⁶/K, as it did when hcp Zr was treated as orthorhombic. It leaves out electrons, spins, defects, melting and other changes of phase, and any anharmonicity beyond the modes' shift with strain. PET-OMat takes no spins as input, and learned mostly from parallel ones.", "At 300 K the mean linear coefficient is 3.5 × 10⁻⁶/K: 5.5 along a, 2.5 along b and 2.6 along c. The mean coefficient is 0.0 at 100 K, 2.3 at 200 K, 4.2 at 400 K, 4.5 at 500 K, 4.8 at 700 K, 5.0 at 1000 K and 5.0 at 1300 K, and averages 4.6 from 300 to 1000 K. The modes and the stiffness are kept as at 0 K, so a real crystal's coefficient usually rises further when hot.", "At 300 K the coefficient is the mean Grüneisen parameter, 0.63, times the heat capacity, 2.90 J/(K cm³), over three times the bulk modulus, 173.0 GPa by Reuss's bound, all at the volume that zero-point motion gives at 0 K. The first two multiply to the thermal pressure coefficient, by which the pressure rises at fixed volume: 1.84 MPa/K.", "The lowest third of the modes, at 150 cm⁻¹ on average and with 52% of their kinetic energy on Y, have a Grüneisen parameter of −0.17, and add −0.4 × 10⁻⁶/K to the mean coefficient. For the middle third (310 cm⁻¹, 59% on O) those are 0.61 and 1.1, and for the highest (451 cm⁻¹, 92% on O) 1.78 and 2.8.", "Modes with a negative Grüneisen parameter, which stiffen as the crystal swells, take 1.9 × 10⁻⁶/K from the mean coefficient, which is 35% of what the rest adds. They lie at 128 cm⁻¹ on average, with 62% of their kinetic energy on Y.", "If the cell were held, the thermal pressure would grow by 2.21 along a, 1.64 along b and 1.84 along c, in MPa/K. The compliances that turn that into strain, at the volume of 0 K, are S₁₁ = 6.90, S₂₂ = 5.59, S₃₃ = 6.28, S₁₂ = −2.23, S₁₃ = −3.33 and S₂₃ = −0.93 per TPa.", "Zero-point motion changes the static crystal's volume by +0.51%, and warming to 300 K by a further +0.12%. That takes the bulk modulus from the static crystal's 174.8 GPa to 172.5. The heat capacity at 300 K is 20.6 J/(K·mol of atoms) at constant volume, and 20.6 at constant pressure."]}, "run_times": {"this_calculation": ["The learned potential PET-OMat, relaxation (20 atoms): 12 s on 4 vCPUs (AMD EPYC).", "The learned potential PET-OMat, relaxation, and quasi-harmonic phonons in supercells (20-atom unit cell): 4.2 min on 4 vCPUs (AMD EPYC).", "Together these used 18 vCPU-minutes."]}}